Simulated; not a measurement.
{"material": "Pnma YScO₃(100) on Im-3m Mo(110)", "what": "A dielectric film's permittivity, and the inverse capacitance of its ideal interface, calculated in r²SCAN+rVV10", "check_against_measurements": "The interface capacitance from this method failed its check against measurements, so it is only an ideal, abrupt interface's and shouldn't be taken for a real device's. On six measured capacitors it did worse than guessing, being about 60 m²/F too low for two of amorphous Al₂O₃, for which sapphire stood in, and from 7 too low to 9 too high for the others. The permittivities were far better than guessing, but also missed the bars that were set beforehand: the static one through a few crystals with soft modes, and the electronic one narrowly.", "cell": {"method": "Both lattices are from r²SCAN+rVV10 in VASP, and the electrode is strained to fit the film. This is the pair's smallest fit, whose faces needn't be those that would grow. The learned potential PET-MAD, with D3's dispersion, relaxed 32 placings and chose the endings and how the two lie. r²SCAN+rVV10 in our DFT code then relaxed the stack to 0.01 eV/Å, within any symmetry that it nearly had, and with the electrode's last 3 Å held where that potential left it. The DFT runs have no spin. It wasn't searched for unstable modes, and nothing tests whether the two would react.", "film": {"bulk_lattice_lengths_A": [5.715, 7.888, 5.417], "atoms": 90, "thickness_between_outer_atoms_A": 24.7, "plane_at_the_interface_before_relaxing": "2 O"}, "electrode": {"bulk_lattice_lengths_A": [3.149, 3.149, 3.149], "atoms": 30, "thickness_between_outer_atoms_A": 8.9, "plane_at_the_interface_before_relaxing": "6 Mo", "strain_in_the_plane": "+2.3% and −0.7%"}, "shortest_distance_across": "2.24 Å, from the electrode's Mo to the film's O"}, "definitions": "The permittivity is along the film's normal. For a film of thickness t, 1/C per area is t/(ε ε₀) plus this one interface's inverse capacitance, and a capacitor's other interface adds its own. t counts from where the film would begin if all its atoms had the density of its middle, and each Å by which that plane is moved into the film adds 11.29/ε m²/F. A negative value only means that the film acts thinner than t. The added oxide thickness is the same quantity in Å of SiO₂. The electrode's imperfect screening is included. A small part of that, the Fermi level's rise within its bands, was worked out from its levels outside the program. Here t counts from 1.19 Å above the electrode's highest atom. Our DFT code's own output counts t from the input's dielectric_boundary, midway between the two sides, and lacks that small part, so it prints another value.", "with_relaxed_ions": {"method": "r²SCAN+rVV10, on 5×4 k-points with 0.15 eV of Gaussian smearing. A charged sheet over the film draws in 3×10¹² holes per cm², and the values come from a straight line through the potential's change in the film. The ions relax in its field, at 0 K, with the film free along its normal and in shear but clamped in its plane. Constant forces cancel those that the first relaxation left. Electrons were tried first, with frozen ions, and gave no value.", "program": "Our DFT code (PAW, 500 eV)", "known_error": "The permittivity was a median of 4% from measurements at room temperature, on 39 crystals, but four of the five measured above 30 came out 18 to 110% too high. The inverse capacitance failed its check, and in trials on about 40 stacks a thicker film, a tighter relaxation or an electrode's finer k-mesh moved it by up to 0.8 m²/F, but for one that then fell into another structure.", "errors_from_the_lines_bend_and_any_leak_alone": {"permittivity": 0.04, "inverse_capacitance_m2_per_F": 0.02}, "static_permittivity": 20.2, "inverse_interface_capacitance_m2_per_F": -1.2, "added_oxide_thickness_A": -0.4}, "with_frozen_ions": {"method": "r²SCAN+rVV10, on 5×4 k-points with 0.15 eV of Gaussian smearing. A charged sheet over the film draws in 3×10¹² holes per cm², and the values come from a straight line through the potential's change in the film. The ions are frozen. Electrons were tried first, with frozen ions, and gave no value.", "program": "Our DFT code (PAW, 500 eV)", "known_error": "The permittivity was 5% too high on average, against 36 measured crystals. This inverse capacitance wasn't compared with measurements. A k-mesh twice as fine moved it by up to 0.3 m²/F on ten electrodes. VASP repeated it within 0.5 on five of the six stacks that had a value in both codes.", "errors_from_the_lines_bend_and_any_leak_alone": {"permittivity": 0.005, "inverse_capacitance_m2_per_F": 0.04}, "electronic_permittivity": 4.43, "inverse_interface_capacitance_m2_per_F": -1.6, "added_oxide_thickness_A": -0.6}, "bulk_crystal": {"method": "The dielectric response of the film's bulk crystal in r²SCAN+rVV10, along the film's normal, at 0 K and in a fixed cell", "program": "our DFT code", "known_error": "Against measurements, the electronic value was 5% too high on average (41 crystals). The static one was a median of 5% off (43), but up to 60% too high where a mode is soft, and over three times too high in rutile.", "warnings": ["Some of these results are doubtful; see the notes after them."], "pressure_at_this_lattice_GPa": -0.9, "static_permittivity": 20.6, "electronic_permittivity": 4.44, "notes_on_the_results": {"warnings": ["The static dielectric tensor may be off by 0.1% because a polar mode is soft. Rerun with .accuracy('high') and without any SCF tolerance, then compare the two tensors."]}}, "structure": {"about": "As relaxed above. The first 90 atoms are the film's.", "cell_in_the_plane_A": [[5.417, 0.0], [0.0, 7.888]], "symbols": "O O Y O Sc Sc O Y O O O O Y O Sc Sc O Y O O O O Y O Sc Sc O Y O O O O Y O Sc Sc O Y O O O O Y O Sc Sc O Y O O O O Y O Sc Sc O Y O O O O Y O Sc Sc O Y O O O O Y O Sc Sc O Y O O O O Y O Sc Sc O Y O O Mo Mo Mo Mo Mo Mo Mo Mo Mo Mo Mo Mo Mo Mo Mo Mo Mo Mo Mo Mo Mo Mo Mo Mo Mo Mo Mo Mo Mo Mo", "positions_A": "3.37 3.97 41.07; 3.37 0.31 41.07; 2.73 6.08 40.40; 0.51 2.14 40.63; 5.18 0.29 40.21; 5.18 3.99 40.21; 4.85 6.08 40.07; 2.59 2.14 40.05; 1.50 4.65 39.12; 1.50 7.52 39.12; 4.32 3.60 38.47; 4.32 0.68 38.47; 0.07 6.08 37.81; 1.91 2.14 37.79; 2.60 0.19 37.44; 2.60 4.09 37.44; 3.31 6.08 37.21; 5.22 2.14 37.02; 0.97 4.65 36.29; 0.97 7.52 36.29; 3.66 3.58 35.67; 3.66 0.70 35.67; 2.51 6.08 34.96; 0.62 2.14 34.88; -0.09 0.16 34.56; -0.08 4.12 34.56; 4.62 6.08 34.26; 2.73 2.14 34.20; 1.59 4.65 33.47; 1.59 7.51 33.47; 4.30 3.58 32.82; 4.30 0.70 32.82; 0.02 6.08 32.08; 1.93 2.14 32.04; 2.62 0.16 31.72; 2.62 4.12 31.72; 3.33 6.08 31.39; 5.23 2.14 31.36; 0.95 4.64 30.62; 0.95 7.52 30.62; 3.66 3.58 29.98; 3.66 0.70 29.97; 2.52 6.09 29.23; 0.61 2.14 29.19; -0.09 0.17 28.87; -0.09 4.11 28.87; 4.63 6.08 28.55; 2.73 2.14 28.51; 1.59 4.64 27.77; 1.59 7.53 27.77; 4.30 3.58 27.13; 4.30 0.70 27.12; 0.02 6.09 26.38; 1.92 2.14 26.34; 2.62 0.17 26.02; 2.62 4.11 26.03; 3.32 6.09 25.70; 5.23 2.14 25.66; 0.95 4.65 24.92; 0.95 7.53 24.91; 3.66 3.58 24.28; 3.65 0.70 24.27; 2.52 6.08 23.53; 0.61 2.14 23.48; -0.09 0.16 23.17; -0.09 4.12 23.18; 4.63 6.09 22.85; 2.73 2.15 22.80; 1.59 4.64 22.07; 1.58 7.51 22.05; 4.28 3.60 21.46; 4.29 0.70 21.44; 0.04 6.07 20.67; 1.95 2.13 20.61; 2.63 8.04 20.33; 2.63 4.13 20.32; 3.35 6.08 19.98; 5.21 2.17 20.00; 0.97 4.64 19.20; 0.98 7.48 19.18; 3.71 3.60 18.63; 3.66 0.62 18.57; 2.55 6.13 17.81; 0.49 2.13 17.91; 5.32 8.02 17.46; 5.34 4.11 17.42; 4.72 6.05 17.11; 2.57 2.16 17.35; 1.76 4.43 16.48; 1.75 7.92 16.40; 3.98 3.18 6.00; 3.08 4.50 8.10; 3.99 3.17 10.31; 3.08 4.50 12.54; 4.06 3.08 14.61; 4.88 5.81 6.00; 3.98 7.13 8.10; 4.88 5.82 10.33; 3.97 7.14 12.56; 4.72 5.81 14.86; 0.36 0.55 6.00; 4.88 1.87 8.10; 0.37 0.54 10.32; 4.88 1.88 12.51; 0.41 0.53 14.67; 1.27 3.18 6.00; 0.37 4.50 8.10; 1.28 3.19 10.32; 0.37 4.51 12.54; 1.23 3.23 14.66; 2.17 5.81 6.00; 1.27 7.13 8.10; 2.17 5.80 10.33; 1.24 7.13 12.57; 2.26 5.69 14.68; 3.07 0.55 6.00; 2.17 1.87 8.10; 3.07 0.55 10.33; 2.17 1.84 12.52; 3.12 0.58 14.71"}, "run_times": ["structure search with the learned potential PET-MAD and D3 (120 atoms): 163 s on 16 vCPUs (AMD EPYC).", "r²SCAN+rVV10 relaxation of the stack in our DFT code (120 atoms): 827 s on 16 vCPUs (AMD EPYC).", "r²SCAN+rVV10 gating of the stack with frozen ions in our DFT code, 2 runs (120 atoms): 514 to 529 s each on 32 vCPUs (AMD EPYC).", "r²SCAN+rVV10 gating of the stack with relaxed ions in our DFT code (120 atoms): 2,399 s on 60 vCPUs (AMD EPYC).", "r²SCAN+rVV10 dielectric response of the bulk crystal in our DFT code (20 atoms): 73 s on 16 vCPUs (AMD EPYC)."]}